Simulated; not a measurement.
{"material": "C49-TiSi₂ on InGaAs₂(110)", "family": "semiconductors under one contact", "design": {"semiconductor": "InGaAs2", "face": "(110)", "contact": "C49-TiSi2"}, "name": "C49-TiSi₂ on InGaAs₂(110)", "semiconductor": "InGaAs2", "semiconductor_face": "(110)", "contact": "C49-TiSi2", "contact_structure": "C49", "contact_space_group": "Cmcm", "spin": "none, so any magnetic order is left out", "terminating_element": null, "segregated_element": null, "method": "Periodic cells of alternating semiconductor and contact, each with two interfaces and its own orientation of the contact, which takes the strain. The learned potential PET-MAD chose each cell's endings and arrangement. Our DFT code then relaxed all but the semiconductor's middle in r²SCAN (PAW, 480 eV). A barrier joins r²SCAN's Fermi level to the bulk's HSE06 band edges through the electrostatic potential in that middle, with spin–orbit coupling in the valence edge. It and the interface energy are means of the cell's two interfaces. The interface energy is against the bulk semiconductor and the strained contact, whose strain energy is the learned potential's, at the chemical potentials given, which are in the middle of any range that is left free, and against the pure element for any added atoms. That with no reservoir has each cell at the potentials that favour it least, of those that the two crystals allow with the difference between the two mixed elements held as given. A relaxation has settled once its forces are under 0.12 eV/Å and the next step promises under 0.03 eV, or once they are under 0.35 eV/Å and two steps have gained under 0.03 eV.", "check_against_measurements": {"summary": "The calculated electron barriers were compared with 84 published values, for cleanly laid metals and a few silicides on 16 semiconductors, and their difference between two semiconductors under one contact was 0.42 eV off (root mean square), or 0.38 eV without two partly finished cases. Diamond, SiC, GaN and ZnO were then set aside, as their barriers had been 0.6 to 1.2 eV off in separate checks of changing the contact, and on the other eleven it was 0.30 eV off, against 0.58 eV for predicting none, with barriers that were 0.16 eV too low on average, and nearly 0.4 eV on ZnS, ZnTe and CdTe. The difference between two contacts on one III–V crystal was worse than predicting none, and so was that between two nitrides or other such compounds on Si or Ge. On Ge, counting a later comparison, six of the seven contacts that were calculated under 0.35 eV measure 0.49 to 0.60. The ordered alloys, InAs, GaSb, AlSb, AlP, BP, BAs, BeTe, CdSe, the polar faces of CdS, compound contacts on any of these but Si and Ge, hole barriers, interface energies and the effect of changing the face are unchecked.", "properties": {"electron barrier": {"bar": "missed, with an error in a change of 0.42 eV, against a bar of 0.40 and 1.50 for predicting no change, once two partly finished cases are counted", "least_change_taken_as_resolved": "0.45 eV"}}, "failed": {"a barrier's change between two contacts on one III–V crystal": "an error in a change of 0.22 eV, against a bar of 0.40 and 0.17 for predicting no change", "a barrier's change between two nitrides or other such compounds on Si or Ge": "an error in a change of 0.36 eV, against a bar of 0.40 and 0.26 for predicting no change"}}, "notes": ["arsenic's chemical potential is against its layers as r²SCAN relaxed them, which lie much further apart than in grey arsenic", "every interface is clean and at 0 K; the search lets the outer 3 to 4 Å of each crystal mix, which for a reactive metal can take up most or all of the contact, as that may be only 11 Å thick", "the search is short and can miss the lowest arrangement, and the barriers have no image lowering or band bending", "the k-mesh is shifted to leave out the zone's centre, so states at a band's very edge aren't sampled; a negative barrier means that the Fermi level lies in the band, and its size is rough", "VASP supplied the band edges' small steps from the k-mesh to the true extrema, and the spin–orbit shift", "the two mixed elements' chemical potentials differ as the energies of formation of InAs and GaAs do, or as nearly as the contact allows", "InGaAs₂ is an ordered crystal, which stands for the alloy with equal parts"], "caution": "Some of these results are doubtful; see the notes after them.", "electron_barrier_eV": 0.16, "hole_barrier_eV": 0.36, "hse06_band_gap_eV": 0.52, "interface_energy_J_per_m2": 0.51, "interface_energy_with_no_reservoir_J_per_m2": 1.26, "values_are": "means over the cells", "cells_without_a_result": 0, "barrier_standard_error_eV": 0.1, "barrier_standard_error_is": "from the 0.14 eV by which such a contact's cells usually scatter", "chemical_potentials_against_the_elements_eV": {"In": -0.36, "Ga": -0.49, "As": -0.36, "Ti": -0.83, "Si": -0.41}, "cells": [{"contact_face": "(010)", "contact_strains_percent": [1.5, -3.6], "area_angstrom2": 73.8, "formula": "As42Ga17In18Si60Ti36", "electron_barrier_eV": 0.09, "hole_barrier_eV": 0.43, "interface_energy_J_per_m2": 0.49, "rough_electron_barriers_at_the_semiconductors_upper_and_lower_faces_from_the_field_in_its_middle_eV": [0.21, -0.04], "depth_of_the_deepest_atom_whose_bonding_differs_from_the_bulks_angstrom": 3.9, "k_mesh": [4, 4, 1], "largest_force_eV_per_angstrom": 0.071, "relaxation_settled": true, "thickest_mixed_layer_angstrom": 0.0, "contact_atoms": 96, "contact_atoms_over_3.6_angstrom_from_the_semiconductors": 60, "structure_from_the_learned_potential": {"lattice_angstrom": [[4.154, 5.92, 0.0], [-8.308, 5.92, 0.0], [-3.573, 3.796, 44.778]], "species": ["Si", "Si", "Si", "Si", "Si", "Si", "Si", "Si", "Si", "Si", "Si", "Si", "Ti", "Ti", "Ti", "Ti", "Ti", "Ti", "As", "As", "As", "As", "As", "As", "As", "In", "In", "In", "Ga", "As", "Ga", "As", "Ga", "As", "As", "In", "As", "In", "As", "In", "Ga", "As", "Ga", "As", "Ga", "As", "As", "In", "As", "In", "As", "In", "Ga", "As", "Ga", "As", "Ga", "As", "As", "In", "As", "In", "As", "In", "Ga", "As", "Ga", "As", "Ga", "As", "As", "As", "As", "In", "In", "In", "Ga", "Ga", "Ga", "As", "As", "As", "As", "As", "In", "In", "In", "Ga", "Ga", "As", "As", "As", "As", "As", "As", "Ti", "Ti", "Ti", "Ti", "Ti", "Ti", "Si", "Si", "Si", "Si", "Si", "Si", "Si", "Si", "Si", "Si", "Si", "Si", "Ti", "Ti", "Ti", "Ti", "Ti", "Ti", "Si", "Si", "Si", "Si", "Si", "Si", "Si", "Si", "Si", "Si", "Si", "Si", "Ti", "Ti", "Ti", "Ti", "Ti", "Ti", "Si", "Si", "Si", "Si", "Si", "Si", "Si", "Si", "Si", "Si", "Si", "Si", "Ti", "Ti", "Ti", "Ti", "Ti", "Ti", "Si", "Si", "Si", "Si", "Si", "Si", "Si", "Si", "Si", "Si", "Si", "Si", "Ti", "Ti", "Ti", "Ti", "Ti", "Ti"], "cartesian_positions_angstrom": [[-1.687, 5.616, -14.227], [1.079, 3.646, -14.224], [-2.386, 10.548, -14.225], [0.392, 8.578, -14.227], [-4.463, 7.593, -14.22], [3.155, 6.608, -14.213], [-4.108, 5.125, -14.195], [-2.04, 8.082, -14.195], [-4.807, 10.058, -14.185], [0.739, 6.115, -14.185], [-6.884, 7.096, -14.167], [-1.348, 3.158, -14.168], [-0.994, 9.547, -12.242], [-3.057, 6.607, -12.226], [-0.285, 4.64, -12.207], [-3.799, 11.527, -12.195], [-5.855, 8.606, -12.193], [1.776, 7.587, -12.187], [-5.511, 6.071, -11.276], [-0.615, 7.081, -11.27], [0.059, 2.176, -11.215], [2.081, 5.115, -11.204], [-2.726, 4.141, -11.129], [-3.469, 9.07, -11.212], [-4.428, 4.857, -9.415], [-1.703, 8.492, -9.291], [-0.814, 3.446, -8.995], [-4.959, 10.015, -9.022], [0.012, 5.682, -7.392], [-6.282, 7.527, -7.515], [-4.2, 11.952, -7.187], [2.037, 7.398, -7.458], [-4.309, 6.108, -7.116], [-2.053, 7.137, -7.171], [-4.154, 4.557, -5.193], [-2.077, 8.88, -5.193], [-4.154, 10.478, -5.193], [-6.231, 8.88, -5.193], [0.0, 4.557, -5.193], [-2.077, 2.96, -5.193], [-4.154, 5.92, -3.116], [-2.077, 7.283, -3.116], [-8.308, 5.92, -3.116], [-6.231, 7.283, -3.116], [0.0, 5.92, -3.116], [2.077, 7.283, -3.116], [-4.154, 4.557, -1.038], [-2.077, 8.88, -1.038], [-4.154, 10.478, -1.038], [-6.231, 8.88, -1.038], [0.0, 4.557, -1.038], [-2.077, 2.96, -1.038], [-4.154, 5.92, 1.038], [-2.077, 7.283, 1.038], [-8.308, 5.92, 1.038], [-6.231, 7.283, 1.038], [0.0, 5.92, 1.038], [2.077, 7.283, 1.038], [-4.154, 4.557, 3.116], [-2.077, 8.88, 3.116], [-4.154, 10.478, 3.116], [-6.231, 8.88, 3.116], [0.0, 4.557, 3.116], [-2.077, 2.96, 3.116], [-4.154, 5.92, 5.193], [-2.077, 7.283, 5.193], [-8.308, 5.92, 5.193], [-6.231, 7.283, 5.193], [0.0, 5.92, 5.193], [2.077, 7.283, 5.193], [-4.183, 10.42, 7.19], [0.026, 4.533, 7.195], [-4.154, 4.548, 7.252], [-2.066, 2.96, 7.293], [-2.083, 8.842, 7.349], [-6.231, 8.777, 7.381], [-4.22, 11.774, 9.201], [-0.055, 5.926, 9.201], [-4.059, 5.845, 9.343], [1.98, 7.338, 9.508], [-6.224, 7.102, 9.487], [-2.072, 7.388, 9.569], [-0.338, 4.116, 10.846], [-4.461, 10.462, 11.248], [-3.072, 3.976, 11.157], [-6.404, 8.61, 11.695], [-2.194, 9.078, 11.853], [2.663, 6.608, 11.91], [0.385, 5.722, 12.405], [-3.181, 3.483, 13.829], [-5.928, 5.44, 13.903], [-0.41, 1.588, 13.886], [-1.192, 6.516, 14.005], [-3.872, 8.368, 14.025], [1.671, 4.424, 14.186], [-6.302, 7.874, 14.82], [1.302, 6.976, 14.884], [-1.44, 8.951, 14.876], [-3.57, 5.908, 14.891], [-4.186, 10.904, 14.876], [-0.796, 3.997, 14.919], [-5.259, 9.404, 16.854], [-7.339, 6.447, 16.862], [0.273, 5.468, 16.869], [-1.804, 2.509, 16.879], [-2.497, 7.436, 16.871], [-4.57, 4.475, 16.884], [2.704, 5.966, 16.899], [0.619, 2.986, 16.9], [-4.92, 6.937, 16.902], [-0.07, 7.939, 16.919], [-2.835, 9.904, 16.91], [-2.154, 4.972, 16.924], [-5.96, 5.467, 18.892], [-3.883, 8.422, 18.881], [-0.414, 1.514, 18.894], [1.664, 4.47, 18.87], [-3.188, 3.487, 18.908], [-1.11, 6.454, 18.897], [-6.305, 7.93, 19.537], [-4.229, 10.888, 19.527], [-0.761, 3.982, 19.527], [1.315, 6.938, 19.533], [-3.538, 5.958, 19.532], [-1.463, 8.92, 19.536], [-7.345, 6.449, 21.092], [-5.266, 9.411, 21.091], [-1.801, 2.502, 21.09], [0.275, 5.461, 21.09], [-4.575, 4.478, 21.094], [-2.499, 7.438, 21.092], [0.621, 2.997, 21.741], [2.696, 5.954, 21.741], [-2.149, 4.97, 21.739], [-0.073, 7.929, 21.74], [-4.921, 6.944, 21.741], [-2.844, 9.904, 21.741], [-0.417, 1.518, 23.709], [1.66, 4.478, 23.71], [-3.187, 3.492, 23.706], [-1.109, 6.452, 23.706], [-5.956, 5.465, 23.709], [-3.879, 8.425, 23.708], [-6.302, 7.933, 23.752], [-4.225, 10.893, 23.752], [-0.763, 3.986, 23.75], [1.314, 6.946, 23.751], [-3.532, 5.96, 23.75], [-1.455, 8.92, 23.75], [-7.342, 6.451, 25.719], [-5.264, 9.411, 25.72], [-1.803, 2.505, 25.718], [0.273, 5.464, 25.719], [-4.572, 4.478, 25.718], [-2.496, 7.438, 25.718], [0.617, 2.998, 26.374], [2.695, 5.959, 26.375], [-2.152, 4.972, 26.372], [-0.075, 7.932, 26.373], [-4.919, 6.944, 26.374], [-2.843, 9.904, 26.374], [-0.421, 1.519, 27.935], [1.656, 4.478, 27.93], [-3.19, 3.492, 27.93], [-1.116, 6.453, 27.93], [-5.957, 5.465, 27.931], [-3.878, 8.422, 27.934], [-0.769, 3.988, 28.572], [1.306, 6.944, 28.561], [-3.537, 5.956, 28.577], [-1.456, 8.92, 28.57], [-6.301, 7.93, 28.562], [-4.226, 10.89, 28.566]]}, "structure_relaxed_in_r2scan": {"lattice_angstrom": [[4.154, 5.92, 0.0], [-8.308, 5.92, 0.0], [-3.57, 3.802, 44.765]], "species": ["Si", "Si", "Si", "Si", "Si", "Si", "Si", "Si", "Si", "Si", "Si", "Si", "Ti", "Ti", "Ti", "Ti", "Ti", "Ti", "As", "As", "As", "As", "As", "As", "As", "In", "In", "In", "Ga", "As", "Ga", "As", "Ga", "As", "As", "In", "As", "In", "As", "In", "Ga", "As", "Ga", "As", "Ga", "As", "As", "In", "As", "In", "As", "In", "Ga", "As", "Ga", "As", "Ga", "As", "As", "In", "As", "In", "As", "In", "Ga", "As", "Ga", "As", "Ga", "As", "As", "As", "As", "In", "In", "In", "Ga", "Ga", "Ga", "As", "As", "As", "As", "As", "In", "In", "In", "Ga", "Ga", "As", "As", "As", "As", "As", "As", "Ti", "Ti", "Ti", "Ti", "Ti", "Ti", "Si", "Si", "Si", "Si", "Si", "Si", "Si", "Si", "Si", "Si", "Si", "Si", "Ti", "Ti", "Ti", "Ti", "Ti", "Ti", "Si", "Si", "Si", "Si", "Si", "Si", "Si", "Si", "Si", "Si", "Si", "Si", "Ti", "Ti", "Ti", "Ti", "Ti", "Ti", "Si", "Si", "Si", "Si", "Si", "Si", "Si", "Si", "Si", "Si", "Si", "Si", "Ti", "Ti", "Ti", "Ti", "Ti", "Ti", "Si", "Si", "Si", "Si", "Si", "Si", "Si", "Si", "Si", "Si", "Si", "Si", "Ti", "Ti", "Ti", "Ti", "Ti", "Ti"], "cartesian_positions_angstrom": [[-1.693, 5.606, -14.214], [1.069, 3.633, -14.207], [-2.387, 10.537, -14.218], [0.383, 8.567, -14.217], [-4.464, 7.577, -14.21], [3.151, 6.6, -14.206], [-4.116, 5.116, -14.202], [-2.041, 8.068, -14.195], [-4.812, 10.048, -14.189], [0.732, 6.103, -14.178], [-6.89, 7.082, -14.172], [-1.352, 3.145, -14.174], [-0.996, 9.534, -12.244], [-3.066, 6.591, -12.22], [-0.293, 4.644, -12.185], [-3.789, 11.536, -12.182], [-5.874, 8.58, -12.163], [1.756, 7.56, -12.178], [-5.484, 6.046, -11.3], [-0.633, 7.083, -11.239], [0.025, 2.18, -11.224], [2.112, 5.083, -11.268], [-2.728, 4.127, -11.169], [-3.471, 9.076, -11.205], [-4.4, 4.89, -9.411], [-1.677, 8.518, -9.28], [-0.794, 3.455, -8.994], [-4.988, 9.969, -9.002], [-0.004, 5.701, -7.404], [-6.264, 7.542, -7.538], [-4.203, 11.941, -7.233], [2.041, 7.407, -7.472], [-4.308, 6.096, -7.138], [-2.065, 7.146, -7.161], [-4.154, 4.557, -5.193], [-2.077, 8.88, -5.193], [-4.154, 10.478, -5.193], [-6.231, 8.88, -5.193], [0.0, 4.557, -5.193], [-2.077, 2.96, -5.193], [-4.154, 5.92, -3.116], [-2.077, 7.283, -3.116], [-8.308, 5.92, -3.116], [-6.231, 7.283, -3.116], [0.0, 5.92, -3.116], [2.077, 7.283, -3.116], [-4.154, 4.557, -1.038], [-2.077, 8.88, -1.038], [-4.154, 10.478, -1.038], [-6.231, 8.88, -1.038], [0.0, 4.557, -1.038], [-2.077, 2.96, -1.038], [-4.154, 5.92, 1.038], [-2.077, 7.283, 1.038], [-8.308, 5.92, 1.038], [-6.231, 7.283, 1.038], [0.0, 5.92, 1.038], [2.077, 7.283, 1.038], [-4.154, 4.557, 3.116], [-2.077, 8.88, 3.116], [-4.154, 10.478, 3.116], [-6.231, 8.88, 3.116], [0.0, 4.557, 3.116], [-2.077, 2.96, 3.116], [-4.154, 5.92, 5.193], [-2.077, 7.283, 5.193], [-8.308, 5.92, 5.193], [-6.231, 7.283, 5.193], [0.0, 5.92, 5.193], [2.077, 7.283, 5.193], [-4.177, 10.413, 7.17], [0.03, 4.545, 7.195], [-4.145, 4.566, 7.237], [-2.069, 2.98, 7.281], [-2.062, 8.853, 7.348], [-6.23, 8.779, 7.39], [-4.223, 11.783, 9.175], [-0.032, 5.95, 9.216], [-4.036, 5.823, 9.382], [2.007, 7.37, 9.488], [-6.212, 7.091, 9.478], [-2.065, 7.414, 9.567], [-0.328, 4.112, 10.822], [-4.49, 10.504, 11.215], [-3.022, 3.99, 11.181], [-6.402, 8.637, 11.66], [-2.236, 9.147, 11.851], [2.64, 6.664, 11.924], [0.378, 5.758, 12.383], [-3.189, 3.488, 13.841], [-5.952, 5.387, 13.936], [-0.39, 1.557, 13.886], [-1.182, 6.506, 14.009], [-3.873, 8.378, 13.98], [1.655, 4.412, 14.175], [-6.287, 7.871, 14.816], [1.314, 6.964, 14.887], [-1.464, 8.937, 14.893], [-3.563, 5.918, 14.884], [-4.213, 10.886, 14.894], [-0.8, 3.968, 14.927], [-5.262, 9.387, 16.866], [-7.35, 6.438, 16.86], [0.266, 5.461, 16.881], [-1.81, 2.496, 16.89], [-2.498, 7.431, 16.879], [-4.568, 4.46, 16.88], [2.7, 5.959, 16.91], [0.612, 2.972, 16.906], [-4.917, 6.923, 16.898], [-0.071, 7.927, 16.911], [-2.85, 9.892, 16.911], [-2.155, 4.956, 16.927], [-5.959, 5.461, 18.906], [-3.888, 8.411, 18.91], [-0.415, 1.508, 18.917], [1.658, 4.464, 18.897], [-3.19, 3.479, 18.927], [-1.115, 6.443, 18.916], [-6.304, 7.922, 19.547], [-4.228, 10.881, 19.534], [-0.765, 3.977, 19.539], [1.313, 6.932, 19.54], [-3.537, 5.949, 19.542], [-1.463, 8.913, 19.539], [-7.341, 6.44, 21.092], [-5.267, 9.407, 21.088], [-1.805, 2.496, 21.089], [0.274, 5.456, 21.089], [-4.576, 4.471, 21.093], [-2.497, 7.431, 21.088], [0.619, 2.989, 21.738], [2.697, 5.952, 21.741], [-2.15, 4.964, 21.744], [-0.074, 7.926, 21.739], [-4.921, 6.941, 21.742], [-2.844, 9.897, 21.74], [-0.42, 1.512, 23.719], [1.657, 4.474, 23.717], [-3.187, 3.486, 23.718], [-1.112, 6.446, 23.717], [-5.958, 5.46, 23.719], [-3.881, 8.419, 23.719], [-6.304, 7.926, 23.743], [-4.226, 10.885, 23.745], [-0.766, 3.979, 23.744], [1.311, 6.941, 23.741], [-3.535, 5.952, 23.745], [-1.457, 8.913, 23.743], [-7.342, 6.448, 25.724], [-5.266, 9.406, 25.722], [-1.805, 2.499, 25.722], [0.273, 5.462, 25.722], [-4.574, 4.473, 25.722], [-2.496, 7.434, 25.722], [0.618, 2.995, 26.371], [2.696, 5.954, 26.369], [-2.152, 4.968, 26.371], [-0.075, 7.929, 26.371], [-4.917, 6.94, 26.37], [-2.841, 9.899, 26.369], [-0.42, 1.515, 27.919], [1.657, 4.474, 27.917], [-3.191, 3.488, 27.917], [-1.113, 6.449, 27.914], [-5.957, 5.46, 27.915], [-3.88, 8.42, 27.915], [-0.77, 3.988, 28.554], [1.308, 6.941, 28.551], [-3.535, 5.957, 28.563], [-1.46, 8.916, 28.563], [-6.298, 7.924, 28.55], [-4.225, 10.885, 28.543]]}}, {"contact_face": "(010)", "contact_strains_percent": [2.5, -4.6], "area_angstrom2": 73.8, "formula": "As36Ga17In15Si60Ti36", "electron_barrier_eV": 0.23, "hole_barrier_eV": 0.29, "interface_energy_J_per_m2": 0.52, "k_mesh": [4, 4, 1], "largest_force_eV_per_angstrom": 0.094, "relaxation_settled": true, "thickest_mixed_layer_angstrom": 0.0, "contact_atoms": 96, "contact_atoms_over_3.6_angstrom_from_the_semiconductors": 60, "structure_from_the_learned_potential": {"lattice_angstrom": [[4.154, 5.92, 0.0], [-8.308, 5.92, 0.0], [-0.329, -1.231, 41.497]], "species": ["Si", "Si", "Si", "Si", "Si", "Si", "Si", "Si", "Si", "Si", "Si", "Si", "Ti", "Ti", "Ti", "Ti", "Ti", "Ti", "As", "As", "As", "As", "As", "As", "Ga", "In", "In", "In", "Ga", "Ga", "As", "As", "Ga", "As", "As", "In", "As", "In", "As", "In", "Ga", "As", "Ga", "As", "Ga", "As", "As", "In", "As", "In", "As", "In", "Ga", "As", "Ga", "As", "Ga", "As", "As", "In", "As", "In", "As", "In", "Ga", "As", "Ga", "As", "Ga", "As", "As", "As", "As", "In", "In", "In", "Ga", "Ga", "Ga", "Ga", "As", "As", "As", "As", "As", "As", "Ti", "Ti", "Ti", "Ti", "Ti", "Ti", "Si", "Si", "Si", "Si", "Si", "Si", "Si", "Si", "Si", "Si", "Si", "Si", "Ti", "Ti", "Ti", "Ti", "Ti", "Ti", "Si", "Si", "Si", "Si", "Si", "Si", "Si", "Si", "Si", "Si", "Si", "Si", "Ti", "Ti", "Ti", "Ti", "Ti", "Ti", "Si", "Si", "Si", "Si", "Si", "Si", "Si", "Si", "Si", "Si", "Si", "Si", "Ti", "Ti", "Ti", "Ti", "Ti", "Ti", "Si", "Si", "Si", "Si", "Si", "Si", "Si", "Si", "Si", "Si", "Si", "Si", "Ti", "Ti", "Ti", "Ti", "Ti", "Ti"], "cartesian_positions_angstrom": [[-3.142, 9.48, -14.18], [2.396, 5.531, -14.163], [-0.374, 7.508, -14.161], [-5.22, 6.52, -14.161], [-2.451, 4.544, -14.151], [0.323, 2.577, -14.148], [-7.636, 6.028, -14.139], [-4.874, 4.054, -14.142], [-2.801, 7.013, -14.135], [-5.566, 8.987, -14.137], [-2.106, 2.081, -14.123], [-0.023, 5.038, -14.124], [-4.509, 10.456, -12.167], [-1.775, 8.512, -12.16], [1.007, 6.507, -12.141], [-3.854, 5.53, -12.148], [-6.59, 7.498, -12.139], [-1.06, 3.562, -12.127], [-1.455, 6.058, -11.21], [-0.683, 1.049, -11.248], [-4.16, 8.011, -11.152], [-6.286, 5.019, -11.147], [-3.555, 3.057, -11.155], [1.428, 4.051, -11.085], [-0.208, 4.903, -9.418], [-1.631, 2.616, -9.275], [-5.044, 9.377, -8.95], [-0.873, 9.869, -8.946], [-4.195, 11.634, -7.373], [-4.216, 6.002, -7.226], [-2.108, 7.5, -7.481], [-6.288, 7.372, -7.445], [-0.14, 5.99, -7.212], [2.059, 7.152, -7.178], [-4.154, 4.557, -5.193], [-2.077, 8.88, -5.193], [-4.154, 10.478, -5.193], [-6.231, 8.88, -5.193], [0.0, 4.557, -5.193], [-2.077, 2.96, -5.193], [-4.154, 5.92, -3.116], [-2.077, 7.283, -3.116], [-8.308, 5.92, -3.116], [-6.231, 7.283, -3.116], [0.0, 5.92, -3.116], [2.077, 7.283, -3.116], [-4.154, 4.557, -1.038], [-2.077, 8.88, -1.038], [-4.154, 10.478, -1.038], [-6.231, 8.88, -1.038], [0.0, 4.557, -1.038], [-2.077, 2.96, -1.038], [-4.154, 5.92, 1.038], [-2.077, 7.283, 1.038], [-8.308, 5.92, 1.038], [-6.231, 7.283, 1.038], [0.0, 5.92, 1.038], [2.077, 7.283, 1.038], [-4.154, 4.557, 3.116], [-2.077, 8.88, 3.116], [-4.154, 10.478, 3.116], [-6.231, 8.88, 3.116], [0.0, 4.557, 3.116], [-2.077, 2.96, 3.116], [-4.154, 5.92, 5.193], [-2.077, 7.283, 5.193], [-8.308, 5.92, 5.193], [-6.231, 7.283, 5.193], [0.0, 5.92, 5.193], [2.077, 7.283, 5.193], [-4.144, 10.343, 7.116], [-0.229, 4.551, 7.21], [-4.042, 4.463, 7.199], [1.902, 3.065, 7.153], [-2.011, 8.765, 7.482], [-2.161, 2.576, 7.669], [0.269, 6.447, 8.739], [-3.854, 5.957, 9.083], [-5.784, 7.563, 9.189], [-4.656, 11.327, 9.237], [-1.963, 7.44, 10.043], [-1.404, 2.36, 10.61], [0.697, 5.252, 10.85], [-6.968, 6.222, 10.85], [-4.16, 4.274, 10.872], [-4.88, 9.241, 10.856], [0.375, 7.724, 11.673], [-1.747, 4.76, 11.705], [-2.432, 9.686, 11.683], [-4.51, 6.749, 11.716], [0.98, 2.793, 11.734], [3.057, 5.84, 11.737], [-0.712, 6.271, 13.664], [-2.775, 3.309, 13.69], [-3.463, 8.232, 13.673], [-5.552, 5.274, 13.694], [-1.047, 8.72, 13.69], [-3.117, 5.784, 13.7], [2.054, 4.294, 13.712], [-0.021, 1.343, 13.725], [-5.902, 7.744, 13.722], [-0.37, 3.804, 13.729], [-3.823, 10.708, 13.719], [1.706, 6.777, 13.746], [-1.404, 2.326, 15.727], [-6.938, 6.26, 15.713], [-4.172, 4.29, 15.697], [0.672, 5.284, 15.711], [-4.858, 9.227, 15.7], [-2.088, 7.257, 15.707], [0.328, 7.75, 16.297], [3.097, 5.774, 16.299], [-2.437, 9.718, 16.294], [-1.751, 4.793, 16.287], [1.025, 2.815, 16.296], [-4.513, 6.76, 16.286], [1.716, 6.763, 17.94], [-3.821, 10.708, 17.936], [-1.053, 8.736, 17.939], [-0.361, 3.805, 17.931], [-5.896, 7.748, 17.933], [-3.13, 5.777, 17.934], [-0.708, 6.27, 18.539], [2.063, 4.295, 18.537], [-3.476, 8.242, 18.538], [-2.785, 3.311, 18.538], [-0.013, 1.336, 18.538], [-5.552, 5.282, 18.537], [0.335, 7.753, 20.522], [3.105, 5.779, 20.521], [-2.434, 9.726, 20.521], [-1.742, 4.793, 20.521], [1.028, 2.819, 20.521], [-4.511, 6.766, 20.521], [0.682, 5.287, 20.535], [-4.858, 9.234, 20.535], [-2.088, 7.26, 20.535], [-1.396, 2.327, 20.534], [-6.934, 6.274, 20.535], [-4.165, 4.3, 20.535], [1.719, 6.763, 22.518], [-3.821, 10.711, 22.518], [-1.051, 8.737, 22.517], [-0.359, 3.804, 22.518], [-5.898, 7.751, 22.517], [-3.128, 5.777, 22.518], [-0.705, 6.271, 23.127], [2.064, 4.299, 23.127], [-3.475, 8.245, 23.127], [-2.781, 3.311, 23.126], [-0.014, 1.339, 23.126], [-5.552, 5.285, 23.126], [0.68, 5.285, 24.771], [-4.859, 9.233, 24.768], [-2.088, 7.257, 24.767], [-1.396, 2.325, 24.771], [-6.937, 6.273, 24.767], [-4.165, 4.297, 24.767], [-1.743, 4.789, 25.352], [1.025, 2.818, 25.341], [-4.514, 6.763, 25.341], [0.336, 7.75, 25.343], [3.102, 5.782, 25.354], [-2.434, 9.727, 25.338]]}, "structure_relaxed_in_r2scan": {"lattice_angstrom": [[4.154, 5.92, 0.0], [-8.308, 5.92, 0.0], [-0.332, -1.23, 41.533]], "species": ["Si", "Si", "Si", "Si", "Si", "Si", "Si", "Si", "Si", "Si", "Si", "Si", "Ti", "Ti", "Ti", "Ti", "Ti", "Ti", "As", "As", "As", "As", "As", "As", "Ga", "In", "In", "In", "Ga", "Ga", "As", "As", "Ga", "As", "As", "In", "As", "In", "As", "In", "Ga", "As", "Ga", "As", "Ga", "As", "As", "In", "As", "In", "As", "In", "Ga", "As", "Ga", "As", "Ga", "As", "As", "In", "As", "In", "As", "In", "Ga", "As", "Ga", "As", "Ga", "As", "As", "As", "As", "In", "In", "In", "Ga", "Ga", "Ga", "Ga", "As", "As", "As", "As", "As", "As", "Ti", "Ti", "Ti", "Ti", "Ti", "Ti", "Si", "Si", "Si", "Si", "Si", "Si", "Si", "Si", "Si", "Si", "Si", "Si", "Ti", "Ti", "Ti", "Ti", "Ti", "Ti", "Si", "Si", "Si", "Si", "Si", "Si", "Si", "Si", "Si", "Si", "Si", "Si", "Ti", "Ti", "Ti", "Ti", "Ti", "Ti", "Si", "Si", "Si", "Si", "Si", "Si", "Si", "Si", "Si", "Si", "Si", "Si", "Ti", "Ti", "Ti", "Ti", "Ti", "Ti", "Si", "Si", "Si", "Si", "Si", "Si", "Si", "Si", "Si", "Si", "Si", "Si", "Ti", "Ti", "Ti", "Ti", "Ti", "Ti"], "cartesian_positions_angstrom": [[-3.143, 9.473, -14.183], [2.397, 5.529, -14.167], [-0.371, 7.497, -14.168], [-5.22, 6.514, -14.162], [-2.446, 4.536, -14.154], [0.32, 2.569, -14.15], [-7.64, 6.022, -14.132], [-4.875, 4.05, -14.141], [-2.799, 7.007, -14.134], [-5.561, 8.979, -14.138], [-2.099, 2.069, -14.129], [-0.026, 5.036, -14.126], [-4.507, 10.465, -12.164], [-1.778, 8.489, -12.164], [1.014, 6.511, -12.146], [-3.833, 5.546, -12.135], [-6.604, 7.482, -12.126], [-1.061, 3.547, -12.132], [-1.43, 6.034, -11.207], [-0.684, 1.039, -11.198], [-4.196, 8.03, -11.189], [-6.244, 4.987, -11.211], [-3.553, 3.056, -11.178], [1.418, 4.051, -11.116], [-0.242, 4.872, -9.405], [-1.631, 2.604, -9.254], [-5.06, 9.38, -8.942], [-0.882, 9.828, -8.923], [-4.209, 11.646, -7.38], [-4.219, 5.988, -7.272], [-2.1, 7.525, -7.502], [-6.296, 7.371, -7.459], [-0.139, 5.999, -7.223], [2.05, 7.143, -7.154], [-4.154, 4.557, -5.193], [-2.077, 8.88, -5.193], [-4.154, 10.478, -5.193], [-6.231, 8.88, -5.193], [0.0, 4.557, -5.193], [-2.077, 2.96, -5.193], [-4.154, 5.92, -3.116], [-2.077, 7.283, -3.116], [-8.308, 5.92, -3.116], [-6.231, 7.283, -3.116], [0.0, 5.92, -3.116], [2.077, 7.283, -3.116], [-4.154, 4.557, -1.038], [-2.077, 8.88, -1.038], [-4.154, 10.478, -1.038], [-6.231, 8.88, -1.038], [0.0, 4.557, -1.038], [-2.077, 2.96, -1.038], [-4.154, 5.92, 1.038], [-2.077, 7.283, 1.038], [-8.308, 5.92, 1.038], [-6.231, 7.283, 1.038], [0.0, 5.92, 1.038], [2.077, 7.283, 1.038], [-4.154, 4.557, 3.116], [-2.077, 8.88, 3.116], [-4.154, 10.478, 3.116], [-6.231, 8.88, 3.116], [0.0, 4.557, 3.116], [-2.077, 2.96, 3.116], [-4.154, 5.92, 5.193], [-2.077, 7.283, 5.193], [-8.308, 5.92, 5.193], [-6.231, 7.283, 5.193], [0.0, 5.92, 5.193], [2.077, 7.283, 5.193], [-4.181, 10.358, 7.113], [-0.261, 4.527, 7.197], [-4.042, 4.468, 7.184], [1.876, 3.054, 7.16], [-2.038, 8.823, 7.452], [-2.21, 2.549, 7.691], [0.232, 6.428, 8.728], [-3.837, 5.973, 9.066], [-5.757, 7.556, 9.19], [-4.74, 11.4, 9.206], [-1.926, 7.49, 9.936], [-1.37, 2.326, 10.66], [0.698, 5.299, 10.846], [-6.984, 6.237, 10.842], [-4.136, 4.287, 10.823], [-4.845, 9.23, 10.82], [0.393, 7.748, 11.666], [-1.724, 4.71, 11.712], [-2.412, 9.712, 11.673], [-4.533, 6.738, 11.733], [1.01, 2.803, 11.732], [3.068, 5.81, 11.756], [-0.704, 6.261, 13.656], [-2.772, 3.309, 13.681], [-3.458, 8.23, 13.654], [-5.539, 5.27, 13.69], [-1.045, 8.716, 13.674], [-3.109, 5.782, 13.686], [2.058, 4.291, 13.712], [-0.015, 1.343, 13.712], [-5.895, 7.736, 13.725], [-0.361, 3.799, 13.734], [-3.815, 10.703, 13.721], [1.71, 6.776, 13.737], [-1.398, 2.324, 15.75], [-6.931, 6.264, 15.742], [-4.164, 4.288, 15.724], [0.677, 5.285, 15.742], [-4.852, 9.221, 15.734], [-2.081, 7.255, 15.722], [0.334, 7.748, 16.304], [3.103, 5.771, 16.302], [-2.43, 9.717, 16.305], [-1.744, 4.79, 16.298], [1.03, 2.816, 16.308], [-4.507, 6.756, 16.294], [1.72, 6.762, 17.937], [-3.817, 10.708, 17.935], [-1.047, 8.735, 17.938], [-0.358, 3.804, 17.937], [-5.892, 7.746, 17.932], [-3.125, 5.775, 17.932], [-0.703, 6.268, 18.538], [2.066, 4.295, 18.539], [-3.47, 8.242, 18.534], [-2.78, 3.309, 18.538], [-0.01, 1.336, 18.534], [-5.548, 5.281, 18.537], [0.336, 7.749, 20.529], [3.104, 5.775, 20.529], [-2.433, 9.723, 20.528], [-1.742, 4.789, 20.528], [1.029, 2.816, 20.528], [-4.51, 6.762, 20.527], [0.681, 5.283, 20.551], [-4.856, 9.23, 20.549], [-2.088, 7.255, 20.551], [-1.394, 2.322, 20.549], [-6.935, 6.269, 20.547], [-4.163, 4.297, 20.548], [1.72, 6.763, 22.54], [-3.819, 10.711, 22.54], [-1.049, 8.737, 22.542], [-0.357, 3.803, 22.541], [-5.895, 7.749, 22.539], [-3.126, 5.776, 22.54], [-0.703, 6.27, 23.145], [2.066, 4.296, 23.144], [-3.472, 8.244, 23.144], [-2.78, 3.31, 23.143], [-0.011, 1.337, 23.142], [-5.55, 5.283, 23.142], [0.682, 5.283, 24.777], [-4.858, 9.231, 24.778], [-2.088, 7.256, 24.779], [-1.395, 2.323, 24.777], [-6.936, 6.271, 24.776], [-4.164, 4.296, 24.777], [-1.741, 4.788, 25.346], [1.027, 2.816, 25.35], [-4.513, 6.763, 25.343], [0.338, 7.75, 25.349], [3.105, 5.778, 25.345], [-2.432, 9.726, 25.344]]}}], "notes_on_the_results": {"notes": ["in cells 1 and 2 the two interfaces together are rich in the semiconductor's anions, as the search could choose among a face's endings and add atoms; a real contact with fewer to draw on could have another barrier", "at electron barriers under 0.17 eV the Fermi level is inside r²SCAN's own conduction band, whose electrons may hold the barrier up", "the search could add or remove atoms at the chemical potentials given, as if from a reservoir, and the interface energy includes what that gained; had the two crystals been their only source, with pure elements left over or the alloy's proportions shifted, the same cells would give 1.26 J/m², or less if those elements reacted in turn", "the calculated gap is 0.2 to 0.4 eV narrower than the measured one"]}, "run_times": ["structure search with the learned potential PET-MAD, 4 runs (96 to 173 atoms): 530 to 1,272 s each on 16 vCPUs (AMD EPYC).", "r²SCAN relaxation in our DFT code, 2 runs (164 to 173 atoms): 183 to 245 s each on 16 vCPUs (AMD EPYC).", "r²SCAN single point in our DFT code (173 atoms): 342 s on 60 vCPUs (Intel Xeon).", "r²SCAN single point in our DFT code (164 atoms): 119 s on 60 vCPUs (Intel Xeon)."]}